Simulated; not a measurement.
{"formula": "Y3Ir", "space_group": "Cmcm", "property": "orbital make-up of the electronic states", "method": {"name": "r²SCAN, with Löwdin's projections of the states", "program": "our DFT code", "known_error": "In our tests on 61 crystals, our DFT code and VASP agreed within 0.05 eV on a centre and 1 point on a share nine times in ten, but another choice of orbitals often changes a share by 10 to 60% of itself, and typically moves a centre by 0.1 eV, or by 0.3 for an early metal's d and 0.7 for a metal's p."}, "notes": ["Our DFT code projects the states on free atoms' orbitals, made orthogonal by Löwdin's method, and our own script averages over energy, so counts and shares are approximate.", "The values leave out spin–orbit coupling."], "caution": "The crystal's structure or ground state is in some doubt; see the notes after the results.", "values": {"filled_shells": null, "shares_at_the_fermi_level_percent": null}, "structure": {"cell": {"a": 3.86, "b": 12.34, "c": 9.174}, "sites": [["Y", "4c", 0, 0.0764, 0.25], ["Y", "8f", 0, 0.3564, 0.0678], ["Ir", "4c", 0, 0.7446, 0.25]], "relaxed_in": "r²SCAN", "starting_structure": "a calculated one from the Alexandria database"}, "ground_state": {"method": "r²SCAN", "program": "our DFT code", "energy_above_hull_meV_per_atom": 38, "magnetic_order": "ferromagnetic", "kind_of_order_is_decided_in_this_method": false}, "notes_on_the_results": {"notes": ["A run for this analysis departs from the ground state's: a moment differs by 0.34 μB. So one of the two isn't converged, or they are in different states. For that reason its figures, which follow, don't count as the crystal's values. Filled states per atom, of the shells that this analysis covers, with their centre, and in brackets their mean energies around the 10% and the 90% mark: Y 4d, 2.0 electrons at −1.76 eV (−3.57 to −0.20); Ir 5d, 8.1 electrons at −2.88 eV (−3.39 to −1.98). Energies are from the Fermi level, and states are counted down to −12 eV, or −17 for Y 4d. A shell may have gaps between its marks, and a little weight in a distant band can pull either one far out. The d shell of Y is wide enough to take in part of its neighbours' states, so its count can be too high.", "A run for this analysis departs from the ground state's: a moment differs by 0.34 μB. So one of the two isn't converged, or they are in different states. For that reason its figures, which follow, don't count as the crystal's values. States at the Fermi level, per eV and per atom of each element: Y 4d 0.924 and Ir 5d 0.227. So the states there are 76% Y 4d, 6% Ir 5d and 18% in other orbitals. The d shell of Y is wide enough to take in part of its neighbours' states, so its share can be too high. All the states, of both spins, per eV and atom: 0.917 at the Fermi level. Below it they average 1.052 over 0.3 eV and 0.672 over 1.5 eV, and above it 1.292 and 1.198. Within 1.5 eV of the Fermi level, and averaged over about 0.1 eV, that density is highest (1.54) at +0.30 eV. It is lowest (0.43) at −1.15 eV.", "The remaining notes are on the crystal's structure and ground state.", "Another structure of this formula, one from the Materials Project in space group Pnma, lies 36 meV per atom below the crystal.", "The magnetic order is undecided, since the lowest states are too close to rank with confidence. DFT often gives a metal weak moments that the real one lacks, so this one's may not be real."]}, "run_times": {"this_property": ["Our DFT code, r²SCAN single point with density of states, 4 runs (8 atoms, 2,268-point k-mesh for the density of states, spin-polarised): from 1.8 min to 3.3 min (both of those: 1,350 k-points) on 16 vCPUs, summing to 8.9 min."]}}